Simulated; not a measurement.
{"formula": "Sc4Ni2CuAg", "space_group": "R-3m", "property": "relaxed structure and formation energy", "method": {"name": "r²SCAN", "program": "dft", "known_error": "On alloys and other crystals with few anions or none in our tests, it missed measured formation enthalpies by 0.05 eV per atom and volumes by 1.5% on average. Its competing phases and elements may have used any of our builds. Put on one zero, their energies agreed within 0.13 meV per atom in nine of ten, but about one magnetic run in fifty ended in another state."}, "notes": ["A learned potential took the relaxation's first steps, and DFT finished it. No distortion of lower symmetry was looked for, except any that an order of spins or orbitals brings, so the crystal may be unstable against one.", "The hull is built from a list of measured and predicted phases of these elements, in the same method. Most of those were relaxed by a learned potential and then loosely by DFT, which in a few left the potential's cell as it was.", "In our tests the cohesive energies of 22 transition metals missed by 0.4 eV per atom on average, and a compound carries its elements' errors in proportion.", "The states at the Fermi level are averaged over about 0.1 eV.", "A label such as Sc1 counts that element's sites, in the structure's order.", "The formation energy is relative to hcp Sc (ferromagnetic in r²SCAN, unlike the real metal; the moments lower that metal by about 40 meV per Sc atom), ferromagnetic fcc Ni, fcc Cu and fcc Ag.", "Our list of phases has no other structure of this formula, so none was compared."], "structure": {"cell": {"a": 4.577, "c": 22.465}, "sites": [["Sc", "6c", 0, 0, 0.1212], ["Sc", "6c", 0, 0, 0.3717], ["Ni", "6c", 0, 0, 0.2502], ["Cu", "3a", 0, 0, 0], ["Ag", "3b", 0, 0, 0.5]], "relaxed_in": "r²SCAN", "before_relaxation": {"source": "a calculated one from the Alexandria database", "space_group": "R-3m", "cell": {"a": 4.608, "c": 22.664}, "sites": [["Sc", "6c", 0, 0, 0.1212], ["Sc", "6c", 0, 0, 0.3717], ["Ni", "6c", 0, 0, 0.2503], ["Cu", "3a", 0, 0, 0], ["Ag", "3b", 0, 0, 0.5]]}}, "values": {"formation_energy_eV_per_atom": -0.336, "energy_above_hull_meV_per_atom": 32, "cohesive_energy_eV_per_atom": 4.36, "band_gap_eV": 0.0, "states_at_fermi_level_per_eV_per_atom": 0.72, "unenhanced_sommerfeld_coefficient_mJ_per_K2_per_mol_of_atoms": 1.7, "density_g_per_cm3": 5.73, "volume_Å3_per_atom": 16.98, "magnetic_order": "none", "dimensions_of_bonding": 3, "is_polar": false, "nearest_neighbours_Å": {"Sc–Cu": 2.72, "Sc–Ni": 2.73, "Sc–Ag": 2.83}, "neighbours": {"Sc1": "1 Cu at 2.72 Å, 4 Ni (3 at 2.78 and 1 at 2.90 Å), 3 Ag at 2.83 Å and 6 Sc (3 at 3.23 and 3 at 3.34 Å)", "Sc2": "4 Ni (1 at 2.73 and 3 at 2.83 Å), 3 Cu at 2.78 Å, 1 Ag at 2.88 Å and 6 Sc (3 at 3.15 and 3 at 3.23 Å)", "Ni": "8 Sc at 2.73 to 2.90 Å, 3 Cu at 3.24 Å and 3 Ag at 3.24 Å", "Cu": "8 Sc (2 at 2.72 and 6 at 2.78 Å) and 6 Ni at 3.24 Å", "Ag": "8 Sc (6 at 2.83 and 2 at 2.88 Å) and 6 Ni at 3.24 Å"}, "lowest_mixture_of_other_formulas": [{"formula": "Sc3Ni2Cu", "space_group": "P4/mmm", "share_of_atoms": 0.75, "formation_energy_eV_per_atom": -0.402, "structure_is_from": "Alexandria"}, {"formula": "ScAg", "space_group": "Pm-3m", "share_of_atoms": 0.25, "formation_energy_eV_per_atom": -0.266, "structure_is_from": "the Materials Project"}], "energy_above_that_mixture_meV_per_atom": 32}, "notes_on_the_results": {"notes": ["No lower state came from starting with parallel or opposed spins. The first, coarse run had moments, which died in the relaxation."]}, "run_times": {"relaxation_and_ground_state": ["The learned potential PET-OMat, first guess at the structure, which DFT may not use (8 atoms): 11 s on 4 vCPUs (AMD EPYC).", "r²SCAN single point, 9 runs: from 6 s (8 atoms, 256 k-points, light settings) to 29 s (16 atoms, 128 k-points, spin-polarised, light settings) on 4 vCPUs (AMD EPYC), summing to 2.2 min.", "r²SCAN single point, 2 runs (16 atoms, 128 k-points, spin-polarised, light settings): 19 to 24 s each on 16 vCPUs (AMD EPYC).", "r²SCAN relaxation, 2 runs (8 atoms, 256 k-points, spin-polarised, 4 steps): 11 to 13 s each on 16 vCPUs (AMD EPYC).", "r²SCAN single point with band energies (8 atoms, 392 k-points, bands at 154 k-points): 25 s on 4 vCPUs (AMD EPYC).", "Together these used 29 vCPU-minutes."]}}